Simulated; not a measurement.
{"formula": "Rb3NaIr2O8", "space_group": "C2/m", "property": "refractive index and optical absorption", "method": {"name": "r²SCAN by independent particles, moved to HSE06's gap, without excitons, local fields, phonons or spin–orbit coupling", "program": "dft", "known_error": "We have no test on magnets, and in our tests on 54 other crystals with direct gaps over 1.2 eV, it missed the refractive index measured below the gap by 3% on average."}, "notes": ["Spin–orbit coupling, which is left out, may change the gap and this spectrum.", "The onsets share the error of HSE06's gap. In our one test on a magnet of a 4d or 5d metal HSE06's gap was about 2 eV wider than the measured one, and in 44 magnetic insulators of 3d metals it missed by 0.7 eV on average.", "Coordinates of k are in the reciprocal axes of the conventional cell.", "The remaining notes are on the crystal's structure and ground state.", "The magnetic orders were compared without spin–orbit coupling, which is strong on Ir, and can change which is lowest.", "r²SCAN can choose the wrong magnetic order, or give one to a crystal that really has none."], "caution": "Some of these results are doubtful; see the notes after them.", "structure": {"cell": {"a": 10.408, "b": 6.114, "c": 8.018, "beta": 93.62}, "sites": [["Rb", "2a", 0, 0, 0], ["Rb", "4i", 0.3395, 0, 0.6554], ["Na", "2c", 0, 0, 0.5], ["Ir", "4i", 0.3328, 0, 0.2164], ["O", "4i", 0.187, 0, 0.333], ["O", "4i", 0.3506, 0, 0.9995], ["O", "8j", 0.1057, 0.2417, 0.7025]], "relaxed_in": "r²SCAN", "starting_structure": "a calculated one, made by putting other elements into a structure from the Materials Project or the Crystallography Open Database and relaxing it with the learned potential PET-OMat"}, "values": {"refractive_index_at_long_wavelengths": 1.98, "electronic_permittivity": 3.9, "refractive_index_at_589_nm": 2.18, "refractive_index_at_589_nm_by_polarisation": {"at 18° from a": 1.8, "along b": 2.17, "at 14° from c": 2.5}, "birefringence_at_long_wavelengths": 0.236, "birefringence_at_589_nm": 0.698, "abbe_number": null, "onset_of_direct_absorption_at_1_per_μm_eV": 1.91, "onset_above_band_gap_eV": 0.03, "onset_of_direct_absorption_at_10_per_μm_eV": 2.22, "direct_absorption_at_589_nm_per_μm": 2.8, "efficiency_of_an_ideal_solar_cell_0.5_μm_thick_by_direct_absorption_percent": 22.6}, "ground_state": {"method": "r²SCAN", "program": "dft", "energy_above_hull_meV_per_atom": 115, "magnetic_order": "antiferromagnetic"}, "notes_on_the_results": {"notes": ["Every transition is moved up by 1.17 eV, which makes the least direct gap 1.91 eV, as in HSE06. The band gap in HSE06 is 1.88 eV, and without phonons nothing is absorbed between the two.", "The transition across r²SCAN's least direct gap, at a point near k = (0, 0.49, 0), is weak: its Kane energy 2|p|²/m is 0.03 eV, as a mean over polarisations. No transition at that point up to 3.0 eV higher has a mean Kane energy of 1 eV.", "The polarisations' onsets lie close together: their spread, from where one reaches 1 per μm to where all do, is 0.01 eV.", "Up to 9 eV, the mean ε₂, smoothed by 0.1 eV, has 8 peaks, of which the lowest in energy and the most prominent are 1.2 at 2.2 eV, 2.2 at 2.7 eV, 3.3 at 6.2 eV and 4.7 at 7.7 eV.", "Light of 589 nm lies above the direct gap, so the index there is the real part of a complex one, which we haven't tested and which can change fast with the wavelength. The mean index doesn't rise from 656 nm to 486, where it is 2.44 and 2.11, so it has no Abbe number.", "Sunlight (AM1.5G) offers 17.4 mA/cm² above the band gap of 1.88 eV, of which a film 500 nm thick on a mirror, with no reflection at its front, absorbs 15.5. With only the radiative loss of a perfect absorber with that gap, a film's efficiency would be 22.6%. That is as uncertain as the absorption near the edge.", "The shift exceeds the gap that it corrects, so the strength of the absorption near the edge is uncertain. Where that absorption is strong, the index is uncertain too, even at long wavelengths. In a magnet one shift for all transitions is crude, and those within an ion's own shell, which colour many such crystals, are missing. If p, d or f levels of Ir form a band edge, spin–orbit coupling mixes them, which can brighten a weak or forbidden transition, though not one that parity forbids.", "The remaining notes are on the crystal's structure and ground state.", "The crystal's relaxation began in space group P-3m1 with 14 atoms in the primitive cell, and didn't keep that symmetry.", "Without a U, the gap in r²SCAN of a compound with moments on an open d shell can be several times too narrow."]}, "run_times": {"this_property": ["HSE06 single point with band energies (14 atoms, 36 k-points, bands at 6 k-points, spin-polarised): 80 s on 16 vCPUs (Intel Xeon).", "r²SCAN single point with independent-particle optics (14 atoms, 144 k-points, 36-point k-mesh for the optics, 120 bands, k·p interpolation between the k-points, spin-polarised): 60 s on 16 vCPUs (Intel Xeon).", "r²SCAN single point with independent-particle optics (14 atoms, 144 k-points, 1 k-point for the optics, 30 empty bands, spin-polarised): 75 s on 16 vCPUs (Intel Xeon).", "Together these used 57 vCPU-minutes."]}}